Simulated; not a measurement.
{"formula": "Mg5Ga2", "space_group": "Ibam", "property": "surface energy and work function", "of": {"face": "(0 1 0)", "termination": "Mg, with Ga at 1.50 Å beneath it as cut"}, "method": {"name": "r²SCAN on a slab", "program": "dft", "known_error": "In our r²SCAN tests, work functions were 0.2 eV too low on average and up to 0.7 (37 faces of 16 crystals), and five elements' mean surface energies within 21% of measurement; compounds' are untested."}, "notes": ["The surface stress is rough: in our test on one face of a metal, it went from 0.8 to 1.9 N/m with the mesh and the thickness.", "The cut breaks 28.9 Mg–Mg (3.10 to 3.50 Å) and 19.3 Mg–Ga (2.97 Å) bonds per nm², for the two new faces together.", "The slab is bare and stoichiometric. A learned potential (PET-OMat) chose its cut and starting positions, from which r²SCAN relaxed it. A reconstruction may have been missed, and no other thickness was tried."], "structure": {"cell": {"a": 6.926, "b": 13.586, "c": 5.996}, "sites": [["Mg", "4a", 0, 0, 0.25], ["Mg", "8g", 0, 0.2324, 0.25], ["Mg", "8j", 0.1547, 0.416, 0], ["Ga", "8j", 0.2363, 0.6222, 0]], "relaxed_in": "r²SCAN", "starting_structure": "a measured one from the Crystallography Open Database", "slab": {"atoms": 28, "thickness_A": 13.6, "surface_cell": {"a": 6.0, "b": 6.93, "gamma": 90.0}}}, "values": {"surface_energy_J_per_m2": 0.86, "work_function_eV": 3.49, "tensile_surface_stress_averaged_over_directions_N_per_m": 0.2, "outer_atoms_move_out_from_slab_middle_A": {"Mg": -0.2}}, "ground_state": {"method": "r²SCAN", "program": "dft", "energy_above_hull_meV_per_atom": 0, "magnetic_order": "none"}, "notes_on_the_results": {"notes": ["Another cut of this face gives 0.87 J/m²."]}, "run_times": {"this_property": ["The learned potential PET-OMat, first guess at the structure, which DFT may not use (14 atoms): 9 s on 4 vCPUs (Intel Xeon).", "The learned potential PET-OMat, screening and relaxations of candidate slabs, 4 runs (at most 112 atoms): from 40 s (1 face) to 3.7 min (13 faces) on 16 vCPUs (Intel Xeon), summing to 5.9 min.", "r²SCAN relaxation in a fixed cell, 4 runs (cell with vacuum): from 22 s (28 atoms, 42 k-points, 3 steps) to 94 s (70 atoms, 12 k-points, 4 steps) on 16 vCPUs (AMD EPYC), summing to 3.9 min.", "r²SCAN single point, 8 runs: from 30 s (14 atoms, 800 k-points) to 80 s (70 atoms, 24 k-points, cell with vacuum) on 16 vCPUs (AMD EPYC), summing to 6.3 min.", "Together these used 4.3 vCPU-hours.", "These runs were for 4 cuts of its faces together."]}}